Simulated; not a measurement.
{"film": "amorphous In–Ga oxide (In:Ga = 1:5)", "defect": "one added H", "method": "Plane-wave PAW DFT in VASP 6.6.1, with the potentials In_d, Ga_d_GW, Zn, O and H, at 450 eV, in a periodic amorphous cell of about 72 metal atoms, made self-consistent at the one k-point (¼, ¼, ¼). Each run begins with a rough one in PBEsol, which in a charged cell gives a BRMIX warning, as it starts from neutral atoms. Every run is a single point at a structure that r²SCAN relaxed in our DFT code, in a cell that a learned potential had quenched. A defect's structure is a minimum from a search about one site. It needn't be the lowest there, nor its charge the stable one. The cell has one defect for about 100 O, and a uniform background cancels any charge. Its O are matched to the perfect film's by the least movement, which also names any vacant site, and a distance from the defect is from the nearest of that site and its H. r²SCAN and LAK are meta-GGAs, and HSE06 is a screened hybrid. A shift is a core electron's binding energy, as XPS sees it, less its element's mean in the perfect cell. An initial-state shift has no hole, and is that of the depth of r²SCAN's 1s level, for the metals too. A shift with the hole comes from the cost in total energy of taking an electron from one atom's O 1s, In 3d, Ga 2p or Zn 2p shell and out of the cell, while the valence electrons relax, without spin, and the atoms and the other core electrons are held. That cost less the 1s level's depth is set against its mean over eight O, or two atoms of that metal, drawn at random from the perfect cell, and the difference is added to the initial-state shift. A defect's cell is aligned with the perfect one on the levels of the half of the atoms that lie furthest from the defect. The atoms described are any hydroxyl's O, the nearest metal to any H on metal and, where electrons are trapped, the nearby metal or pair of metals whose spheres gain most s electrons in r²SCAN. Beside an H, those must also match the metals that hold the electrons in our DFT code. If that leaves no O or no metal, the most changed one is added, which is that within 4 Å whose 1s level the defect moves most, up or down. In, Ga and Zn count as bonded to O within 2.65, 2.35 and 2.5 Å, and to H within 2.45, 2.2 and 2.25, and H to O within 1.3.", "film's_making": "The film is modelled by 8 cubic, periodic and stoichiometric cells of 180 atoms, with no surface and no hydrogen of their own. A learned potential cooled each from a melt, at 10 K/ps from 1,900 to 700 K, at no pressure. r²SCAN relaxed the cells to zero pressure, though a cube keeps a shear stress of about 1 GPa, and aged them: it put a vacancy (neutral, and +2) or a proton at each O, or a hydride beside each metal atom, relaxed, undid that and relaxed again, and kept any form that was over 0.04 eV lower with no O–O or metal–metal bond. A wider search can still find lower ones. A sputtered or ALD film isn't made so, and its structure may differ.", "known_errors": "An initial-state shift can have the wrong sign beside a defect: in our first 450 or so defects, r²SCAN's hole added 0.4 to 1.0 eV at a hydroxyl, and took 0.3 to 1.0 eV from a metal with trapped electrons, 0.2 ± 0.1 from a hydride's metal and 0.1 ± 0.2 from an O beside a vacancy. Beside a charged defect that was alone, with no free carriers, the shifts would be roughly 0.2 eV higher for each positive charge and lower for each negative one, which can be 100% of them, and that isn't added. The few drawn atoms leave the zero of the shifts with a hole unsure by about 0.04 eV, or 8% of a shift of 0.5 eV. In five defects' cells, a cutoff of 600 eV or four k-points moved r²SCAN's shifts by at most 0.01 eV, or 2% of their mean size. Between gases, such shifts were within about 5% of those of PySCF with all electrons, though each metal had only two or three gases. No larger cell was tried, and no second code has repeated a film.", "lab_check": "Against hydroxyls' measured O 1s shifts in eight crystalline hydroxides and oxyhydroxides, r²SCAN's were 14% (0.16 eV) off on average, mostly too small, which passes our bar of 25%. LAK's and HSE06's were 12% off. In amorphous InGaZnO₄, ZnGa₂O₄ and ZnAl₂O₄, seven separations of O 1s from a metal's line, less the same in that metal's own oxide, were 92% (0.23 eV) off in r²SCAN, which misses that bar, though the sources themselves scatter by 0.1 to 0.3 eV. The shifts of metal–metal bonds in GaSe and InSe had the right sign and were 33% too small, but are too few for a test. No shift at a vacancy or a hydride was checked.", "series": "XPS shifts: added H atoms in amorphous In–Ga oxide (In:Ga = 1:5)", "cell": {"name": "cell 6, site 141", "atoms_with_no_defect": "In12 Ga60 O108", "side_Å": 13.13, "film's_density_g/cm³": 5.5}, "charge": "+1", "hydrogen_is": "a hydroxyl", "atoms_within_4_Å_of_the_defect_or_described_below,_by_their_numbers_in_this_cell,_xyz_in_Å": "H 180: 0.00 0.00 0.00; O 122: 0.80 0.16 0.61; O 75: -1.14 -0.19 -1.08; Ga 34: 2.05 -1.11 -0.02; Ga 37: 0.97 1.98 1.10; Ga 55: -1.73 1.68 -1.03; O 101: 1.35 -1.58 -1.65; O 92: -0.43 2.68 0.12; O 158: -2.65 0.89 0.55; Ga 67: -2.82 -0.90 -0.27; Ga 71: -1.19 -0.37 -2.97; O 131: -0.56 -3.14 1.21; O 137: 3.54 0.01 -0.32; O 86: 2.47 -2.28 1.32; O 108: 2.62 2.51 0.32; O 91: 2.20 1.12 -2.70; O 85: -0.76 2.67 -2.45; Ga 58: 3.14 1.61 -1.24; O 73: -2.51 -2.66 -1.10; O 153: 0.94 2.33 2.89; O 138: -2.62 0.75 -2.85; O 146: 0.19 0.30 -3.93", "atoms": [{"line": "O 1s of atom 122", "is": "a hydroxyl's O", "neighbours_(and_how_many_O_each_metal_has)": "Ga at 1.89 Å (4 O), Ga at 1.90 Å (4 O); H at 1.018 Å", "from_the_defect_Å": 1.02, "in_the_perfect_film": "Ga at 1.78 Å (4 O), Ga at 1.78 Å (4 O)", "moved_from_there_Å": 0.42, "initial-state_shift_in_r²SCAN_eV": 0.77, "of_which_the_change_from_the_perfect_film_eV": 2.06, "shift_with_the_hole_eV": {"r²SCAN": 1.36, "LAK": 1.45, "HSE06": 1.38}}, {"line": "Ga 2p of atom 37", "is": "the most changed metal within 4 Å", "neighbours": "O at 1.82, 1.85, 1.90 and 1.90 Å; nearest metal Ga at 3.11 Å", "from_the_defect_Å": 2.47, "in_the_perfect_film": "O at 1.78, 1.84, 1.87 and 1.94 Å; nearest metal Ga at 3.20 Å", "moved_from_there_Å": 0.13, "initial-state_shift_in_r²SCAN_eV": 0.27, "of_which_the_change_from_the_perfect_film_eV": 0.77, "shift_with_the_hole_eV": {"r²SCAN": 0.29, "LAK": 0.32, "HSE06": 0.31}}], "other_atoms_within_4_Å": {"columns": "the atom (and its neighbours), its distance from the defect in Å, its initial-state shift in r²SCAN, and the change in that from the perfect film, in eV", "rows": ["O 75 (Ga3) 1.59 -0.15 0.51", "Ga 34 (4 O) 2.33 0.28 0.72", "Ga 55 (6 O, was 5 O) 2.62 -0.24 0.22", "O 101 (InGa2) 2.65 -0.06 0.26", "O 92 (Ga3) 2.71 0.07 0.15", "O 158 (Ga3) 2.85 -0.44 0.18", "Ga 67 (5 O) 2.97 -0.26 0.23", "Ga 71 (4 O) 3.22 -0.35 0.37", "O 131 (InGa2) 3.41 0.11 0.04", "O 137 (Ga3) 3.56 0.60 0.32", "O 86 (In2Ga) 3.61 -0.02 0.28", "O 108 (Ga3) 3.64 0.42 0.23", "O 91 (InGa2) 3.66 -0.29 0.04", "O 85 (Ga3) 3.70 -0.69 0.05", "Ga 58 (4 O) 3.74 0.09 0.13", "O 73 (InGa2) 3.82 -0.35 0.11", "O 153 (InGa2) 3.83 0.04 0.24", "O 138 (Ga3, was Ga2) 3.94 -0.94 0.55", "O 146 (InGa2) 3.95 -0.62 0.14"]}, "initial-state_shifts_in_r²SCAN_of_the_cell's_107_O_other_than_a_hydroxyl's": {"mean_change_from_the_perfect_film_of_the_14_within_4_Å_eV": 0.22, "greatest_eV": {"here": 0.98, "at_the_same_sites_in_the_perfect_film": 0.89}, "number_over_+0.8_eV": {"here": 2, "at_the_same_sites_in_the_perfect_film": 1}}, "rough_addition_to_the_shifts_beside_the_defect_if_it_were_alone,_with_no_background_or_free_carriers,_as_a_point_charge_in_the_film's_calculated_static_permittivity_eV": 0.21, "mean_seconds_for_one_hole_on_16_vCPUs,_with_the_last_two_starting_from_r²SCAN's_orbitals": {"the start in PBEsol": 344, "r²SCAN": 414, "LAK": 488, "HSE06": 2966}, "run_times": ["r²SCAN ground state, with core levels and field gradients, in VASP, 2 runs (180 to 181 atoms): 748 to 804 s each on 16 vCPUs (Intel Xeon).", "single points with a core hole in r²SCAN, then LAK, then HSE06, in VASP, 2 runs (181 atoms): 4,153 to 4,276 s each on 16 vCPUs (Intel Xeon).", "LAK ground state, with core levels and field gradients, in VASP (181 atoms): 603 s on 16 vCPUs (Intel Xeon).", "HSE06 ground state, with core levels and field gradients, in VASP (181 atoms): 3,310 s on 16 vCPUs (Intel Xeon)."]}